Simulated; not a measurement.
{"material": "amorphous Hf₀.₇Dy₀.₃O₁.₈₅ on 4H-SiC", "family": "amorphous insulators on GaN and silicon carbide", "design": {"channel": "4H-SiC", "host": "Hf", "guest": "Dy", "share": 0.3, "nitrogen": 0}, "what": "one cell of amorphous Hf₀.₇Dy₀.₃O₁.₈₅", "formula": "Dy10Hf24O63", "method": "Quenched from the melt with the learned potential PET-MAD, which also gave the vibrations, and relaxed with its cell in r²SCAN (our DFT code). The gap with vibrations is from one snapshot, so its difference from the gap at rest is noisy. A gap is at Γ. It passes over one filled level for every 20 anions, and up to as many empty ones that are spread over fewer than ten atoms. The optical permittivity is from r²SCAN in VASP.", "check_against_measurements": {"summary": "Barriers for holes were compared with 18 photoemission values from three groups, mostly of simple oxides on GaN. A change of insulator within one group's values was 0.63 eV off, against 1.03 eV for predicting no change, but among the metal oxides alone it was hardly better than predicting no change. Barriers for electrons failed the same check (1.6 eV off, no better than no change), and oxynitrides, the interface's own dipole and the other properties are unchecked.", "properties": {"barrier for holes": {"bar": "missed, with an error in a change of 0.63 eV, where 0.5 was allowed and predicting no change gives 1.03", "least_change_taken_as_resolved": "0.65 eV"}}, "failed": {"barrier for electrons": "an error in a change of 1.63 eV, against a bar of 0.50 and 1.60 for predicting no change"}}, "known_limit": "Against 12 measured cases on GaN and SiC, ten of this method's conduction edges were within about 0.8 eV, as often high as low. MgO's was about 3 eV too low, and that of an oxide of Al and Ti 1.5 eV too high. So a change in the barrier for electrons between insulators was no better than predicting none. Where our DFT code holds a lanthanide's 4f shell in the core, it uses pslibrary's PAW files with an added f projector. That projector was set by agreement with VASP, so a repeat in VASP isn't wholly independent.", "caveats": ["The learned potential treated Dy as Y. DFT has Dy with its 4f shell in the core, so the edges leave out any 4f levels.", "By our own rule, a cell is partly crystallised if its cations' strongest Bragg peak is over half a perfect crystal's. Glassy ones have 0.15 to 0.4 of it, and some lie between.", "The hybrid's gaps of these glasses can miss those of real films by about 2 eV either way. Silica's is 9.9 eV against a measured 8.9 (Afanas'ev and Stesmans, 2000), and MgO's barriers on GaN are 2.3 eV for holes and 0.1 for electrons, against a measured 1.2 and 2.8 (Supardan and colleagues, 2019)."], "quench_ps": 13.8, "partly_crystallised": false, "density_g_cm3": 8.431, "optical_permittivity_zz": 3.827, "gap_ev": {"r2scan": 4.514, "hse06": 5.534, "dielectric_dependent_pbe0": 6.383, "dielectric_dependent_pbe0_with_vibrations": 5.992}, "cations": {"Dy": {"anions_around": 6.7, "median_bond_angstrom": 2.325}, "Hf": {"anions_around": 6.167, "median_bond_angstrom": 2.102}}, "largest_force_left_ev_angstrom": 0.064, "structure_from_learned_potential": {"lattice_angstrom": [[11.1, 0.0, 0.0], [0.0, 11.1, 0.0], [0.0, 0.0, 11.1]], "sites_fractional": [["O", 0.6471, 0.7972, 0.8006], ["Hf", 0.5073, 0.4859, 0.3082], ["O", 0.3997, 0.6149, 0.3562], ["O", 0.2938, 0.8255, 0.6997], ["Hf", 0.149, 0.7396, 0.7928], ["Hf", 0.1032, 0.4541, 0.5686], ["O", 0.1446, 0.5859, 0.0932], ["Hf", 0.7762, 0.3516, 0.2004], ["O", 0.4812, 0.1094, 0.0988], ["O", 0.0578, 0.9092, 0.7762], ["Dy", 0.3138, 0.4593, 0.7569], ["O", 0.2065, 0.8521, 0.9572], ["O", 0.8039, 0.5415, 0.8744], ["O", 0.2829, 0.4762, 0.5281], ["O", 0.2999, 0.6469, 0.8567], ["Dy", 0.4626, 0.7932, 0.2848], ["Hf", 0.0552, 0.2517, 0.7786], ["Hf", 0.6299, 0.0487, 0.187], ["O", 0.9484, 0.7755, 0.2491], ["Hf", 0.0468, 0.2971, 0.2901], ["O", 0.5349, 0.8894, 0.1194], ["O", 0.7246, 0.3378, 0.5805], ["O", 0.1427, 0.3225, 0.436], ["Dy", 0.3376, 0.5783, 0.0356], ["O", 0.704, 0.3041, 0.0407], ["O", 0.8716, 0.3185, 0.3726], ["O", 0.4766, 0.4481, 0.1378], ["O", 0.8089, 0.1011, 0.1381], ["O", 0.1857, 0.1185, 0.8213], ["Hf", 0.7718, 0.6977, 0.2139], ["O", 0.0278, 0.1225, 0.2962], ["O", 0.8963, 0.3191, 0.8766], ["Dy", 0.6362, 0.495, 0.979], ["O", 0.3847, 0.4024, 0.9323], ["O", 0.9832, 0.914, 0.4362], ["O", 0.3983, 0.8424, 0.4611], ["O", 0.512, 0.9173, 0.6586], ["O", 0.1918, 0.3152, 0.6651], ["O", 0.5516, 0.99, 0.3381], ["Hf", 0.8119, 0.4878, 0.4734], ["Hf", 0.9841, 0.7265, 0.435], ["Dy", 0.3757, 0.2703, 0.0749], ["Dy", 0.3065, 0.6759, 0.5209], ["O", 0.4268, 0.3358, 0.3697], ["O", 0.8118, 0.0597, 0.4009], ["O", 0.1279, 0.3977, 0.8762], ["Hf", 0.8026, 0.4125, 0.7482], ["O", 0.8086, 0.655, 0.3958], ["Hf", 0.9618, 0.9611, 0.6182], ["Hf", 0.7988, 0.1671, 0.9553], ["O", 0.6002, 0.6596, 0.2409], ["O", 0.9537, 0.3606, 0.1479], ["O", 0.9661, 0.1147, 0.9236], ["O", 0.6538, 0.217, 0.2783], ["O", 0.2076, 0.253, 0.1987], ["O", 0.5227, 0.6638, 0.9467], ["O", 0.6944, 0.9935, 0.9439], ["Hf", 0.7277, 0.203, 0.4403], ["Dy", 0.1424, 0.7586, 0.1813], ["O", 0.6109, 0.1239, 0.5602], ["O", 0.9633, 0.3815, 0.659], ["O", 0.4424, 0.6164, 0.6626], ["Dy", 0.3364, 0.0242, 0.7401], ["O", 0.4455, 0.9071, 0.8923], ["O", 0.7306, 0.1631, 0.7837], ["O", 0.7732, 0.5208, 0.1403], ["O", 0.9765, 0.7609, 0.6154], ["Dy", 0.9987, 0.4945, 0.9803], ["Hf", 0.3189, 0.2969, 0.5048], ["O", 0.7716, 0.732, 0.0315], ["O", 0.3424, 0.107, 0.5443], ["O", 0.1527, 0.7144, 0.3801], ["O", 0.294, 0.9453, 0.2392], ["O", 0.0532, 0.9606, 0.1277], ["Hf", 0.6308, 0.8172, 0.9826], ["O", 0.8011, 0.9304, 0.6823], ["Hf", 0.101, 0.0013, 0.9314], ["O", 0.4319, 0.3328, 0.6434], ["Hf", 0.4513, 0.746, 0.776], ["O", 0.7447, 0.889, 0.2229], ["O", 0.2488, 0.0771, 0.0361], ["O", 0.9945, 0.1287, 0.6514], ["O", 0.1578, 0.6007, 0.6669], ["Hf", 0.3649, 0.9277, 0.0519], ["Hf", 0.4761, 0.9963, 0.4977], ["Hf", 0.1785, 0.0705, 0.2044], ["Hf", 0.9023, 0.9722, 0.2678], ["O", 0.3414, 0.7543, 0.1273], ["Dy", 0.8403, 0.7131, 0.7631], ["O", 0.5, 0.1221, 0.7849], ["O", 0.7963, 0.5642, 0.6362], ["O", 0.6289, 0.3919, 0.8067], ["O", 0.0049, 0.6711, 0.8722], ["Hf", 0.6486, 0.9926, 0.7618], ["O", 0.9898, 0.5283, 0.4466], ["Hf", 0.58, 0.2565, 0.6981], ["O", 0.6804, 0.442, 0.3525]]}, "structure_after_r2scan": {"lattice_angstrom": [[11.151, -0.201, -0.102], [-0.201, 10.893, 0.132], [-0.102, 0.132, 11.221]], "sites_fractional": [["O", 0.6451, 0.8008, 0.8016], ["Hf", 0.5082, 0.4843, 0.3086], ["O", 0.4055, 0.6098, 0.3642], ["O", 0.2881, 0.8303, 0.6961], ["Hf", 0.1422, 0.7338, 0.7759], ["Hf", 0.102, 0.444, 0.5678], ["O", 0.1447, 0.5844, 0.0962], ["Hf", 0.7752, 0.3558, 0.1955], ["O", 0.4779, 0.1113, 0.0981], ["O", 0.0547, 0.9057, 0.7816], ["Dy", 0.3161, 0.4595, 0.7573], ["O", 0.2011, 0.852, 0.9775], ["O", 0.7944, 0.5406, 0.8743], ["O", 0.2815, 0.4724, 0.5273], ["O", 0.2918, 0.6492, 0.8556], ["Dy", 0.4683, 0.7913, 0.2856], ["Hf", 0.0575, 0.2496, 0.7869], ["Hf", 0.6284, 0.0511, 0.1892], ["O", 0.9493, 0.7771, 0.2505], ["Hf", 0.049, 0.3026, 0.2875], ["O", 0.5372, 0.8917, 0.1158], ["O", 0.7266, 0.3378, 0.5773], ["O", 0.14, 0.3144, 0.4387], ["Dy", 0.3338, 0.5816, 0.035], ["O", 0.704, 0.3012, 0.0361], ["O", 0.8728, 0.3206, 0.3693], ["O", 0.4591, 0.4448, 0.1444], ["O", 0.8075, 0.0993, 0.1357], ["O", 0.1896, 0.1158, 0.8259], ["Hf", 0.7708, 0.6983, 0.2137], ["O", 0.0262, 0.126, 0.2913], ["O", 0.9039, 0.3242, 0.8843], ["Dy", 0.6194, 0.4839, 0.9677], ["O", 0.4092, 0.4096, 0.9271], ["O", 0.9811, 0.9173, 0.4377], ["O", 0.4022, 0.8386, 0.4586], ["O", 0.5088, 0.9148, 0.6603], ["O", 0.1908, 0.3124, 0.6712], ["O", 0.5481, 0.9939, 0.3382], ["Hf", 0.8122, 0.4884, 0.4743], ["Hf", 0.9893, 0.7287, 0.4343], ["Dy", 0.3683, 0.2705, 0.0656], ["Dy", 0.3061, 0.673, 0.5185], ["O", 0.4347, 0.3298, 0.385], ["O", 0.8094, 0.0625, 0.3945], ["O", 0.1428, 0.3914, 0.8885], ["Hf", 0.8042, 0.4093, 0.7522], ["O", 0.8107, 0.6576, 0.3967], ["Hf", 0.9664, 0.9594, 0.6187], ["Hf", 0.8011, 0.1666, 0.9545], ["O", 0.5999, 0.6574, 0.2447], ["O", 0.9511, 0.3688, 0.1478], ["O", 0.9675, 0.113, 0.9227], ["O", 0.6535, 0.2197, 0.2737], ["O", 0.2065, 0.2615, 0.1986], ["O", 0.5189, 0.6655, 0.9475], ["O", 0.6965, 0.9981, 0.9324], ["Hf", 0.7287, 0.2044, 0.4352], ["Dy", 0.1449, 0.7624, 0.1784], ["O", 0.618, 0.1159, 0.5615], ["O", 0.9653, 0.3793, 0.6683], ["O", 0.4368, 0.6174, 0.669], ["Dy", 0.3368, 0.0275, 0.7402], ["O", 0.433, 0.9076, 0.8934], ["O", 0.739, 0.1759, 0.7784], ["O", 0.7584, 0.5241, 0.1351], ["O", 0.9926, 0.76, 0.6187], ["Dy", 0.0057, 0.49, 0.9795], ["Hf", 0.3167, 0.294, 0.508], ["O", 0.7743, 0.7466, 0.0341], ["O", 0.3412, 0.1012, 0.5442], ["O", 0.1545, 0.7179, 0.3793], ["O", 0.2865, 0.9426, 0.2357], ["O", 0.0486, 0.9638, 0.1288], ["Hf", 0.6307, 0.8207, 0.9812], ["O", 0.805, 0.9264, 0.6774], ["Hf", 0.1002, 0.997, 0.9347], ["O", 0.4263, 0.328, 0.6487], ["Hf", 0.4464, 0.7511, 0.7777], ["O", 0.7394, 0.887, 0.2321], ["O", 0.2473, 0.0852, 0.0403], ["O", 0.0009, 0.1278, 0.6558], ["O", 0.1604, 0.5931, 0.6618], ["Hf", 0.3655, 0.9334, 0.0544], ["Hf", 0.4745, 0.9958, 0.4977], ["Hf", 0.1763, 0.0736, 0.2035], ["Hf", 0.9004, 0.9732, 0.2676], ["O", 0.3462, 0.752, 0.1325], ["Dy", 0.8374, 0.7115, 0.7656], ["O", 0.5087, 0.1189, 0.7786], ["O", 0.8028, 0.5641, 0.6372], ["O", 0.6272, 0.3916, 0.7964], ["O", 0.0048, 0.6612, 0.8656], ["Hf", 0.6559, 0.9959, 0.7501], ["O", 0.9904, 0.5282, 0.4498], ["Hf", 0.5804, 0.2586, 0.6874], ["O", 0.6814, 0.4392, 0.3529]]}, "run_times": ["r²SCAN and HSE06 on the channel's crystal in our DFT code (8 atoms): 8 s on 16 vCPUs (Intel Xeon).", "melt, quench and vibrations of the glass with PET-MAD, 6 runs (97 atoms): 1,526 to 1,654 s each on 4 vCPUs (AMD EPYC).", "r²SCAN relaxation of the glass in our DFT code, 6 runs (97 atoms): 229 to 455 s each on 16 vCPUs (Intel Xeon).", "levels of the glass in our DFT code, once with HSE06 and twice with dielectric-dependent PBE0, 6 runs (97 atoms): 571 to 974 s each on 16 vCPUs (Intel Xeon).", "melt and quench of the insulator on the channel with PET-MAD, 10 runs (274 atoms): 1,124 to 3,062 s each on 16 vCPUs (AMD EPYC).", "r²SCAN relaxation of the stack in our DFT code, 10 runs (370 atoms): 253 to 727 s each on 16 vCPUs (Intel Xeon)."]}